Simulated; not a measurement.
{"formula": "Y3Fe7Ga2", "space_group": "R-3m", "property": "magnetic moments under pressure", "method": {"name": "r²SCAN, from cells of slightly less and more volume with the shape and atoms relaxed, at 0 K", "program": "dft", "known_error": "In our tests of r²SCAN on three strongly magnetic metals, the net moment's fall with pressure was within 12% of the measured one in two of them, but three times too small in YFe₂, and in 29 crystals whose d ln m/d ln V was 1 or more, another meta-GGA found no magnetic order in half, and typically differed by a factor of two in the rest."}, "notes": ["The remaining notes are on the crystal's structure and ground state.", "r²SCAN puts the magnetic metals Cr, Fe and Co too low in energy beside many of their compounds, so one that has been made can seem unstable, most of all where that element is among its competing phases.", "r²SCAN can give a metal moments that are too large, or that the real one lacks, and can choose the wrong order."], "structure": {"cell": {"a": 5.232, "c": 24.616}, "sites": [["Y", "3a", 0, 0, 0], ["Y", "6c", 0, 0, 0.1411], ["Fe", "3b", 0, 0, 0.5], ["Fe", "18h", 0.1695, 0.8305, 0.2505], ["Ga", "6c", 0, 0, 0.3318]], "relaxed_in": "r²SCAN", "starting_structure": "a guess, made by putting other elements into a known structure and scaling its cell"}, "values": {"log_moment_slope_with_log_volume": 0.83, "hydrostatic_bulk_modulus_GPa": 99.9}, "ground_state": {"method": "r²SCAN", "program": "dft", "energy_above_hull_meV_per_atom": 121, "magnetic_order": "ferromagnetic"}, "notes_on_the_results": {"notes": ["With 2% less and more volume (steps of 0.02 in ln V), and the shape and atoms relaxed, in the same magnetic order, the pressure changes by +2.08 and −1.92 GPa, which is a bulk modulus of 99.9 GPa. Each 1% of volume changes a by 0.34% and c by 0.31%.", "The integral of the spin density's size, which is 1.94 μB per atom, changes by −1.73% when squeezed and by +1.59% when stretched, so d ln m/d ln V is 0.83. The net moment changes by −0.222 and +0.215 μB per formula unit."]}, "run_times": {"this_property": ["r²SCAN relaxation in a fixed cell, 5 runs (12 atoms, 500 k-points, spin-polarised): from 11 s (1 step) to 36 s (3 steps) on 16 vCPUs, summing to 2.0 min."]}}